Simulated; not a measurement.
{"material": "AgMg(110) on TiSi₂(010) (C54 structure)", "family": "metal films on silicides and a germanide", "design": {"metal": "AgMg(110)", "substrate": "TiSi2(010)"}, "interface": "AgMg(110) on TiSi₂(010) (C54 structure)", "metal_structure": "caesium chloride", "model": "A clean film on a clean face, at 0 K. It is strained to a common cell with at least six of its atoms to a layer, and never to a smaller one or a multiple of that, even where the two lattices match, so it usually meets the face at many different sites. The work of adhesion is the work to part them, or twice the metal's surface energy if that is less. The contact angle follows from it by the Young–Dupré equation.", "method": "r²SCAN+rVV10 with PAW at 450 eV, in the DFT code. The learned potential PET-MAD searched for the face's reconstruction and the film's placing, and DFT relaxed the lowest that it found, with the ceramic's lower half held and the film's outer layers rigid. There is no dipole correction. Each material's crystal and surface energy, and an insulator's band edges, were calculated once beforehand, and aren't among this design's timed runs.", "check_against_measurements": {"summary": "No measurement of wetting was found for these crystals, so the values are unchecked. On insulating oxides and halides, the same method's changes were 0.73 J/m² off, against 0.84 for predicting none.", "properties": {}}, "warnings": ["The film is perfectly ordered, and none of its elements is let gather at a face. Its contact angle is only formal."], "work_of_adhesion_J_per_m2": 1.94, "work_to_part_J_per_m2": 1.94, "work_to_part_before_sides_relax_J_per_m2": 2.18, "work_to_part_by_PET_MAD_J_per_m2": 1.71, "given_back_as_sides_relax_J_per_m2": {"film": 0.17, "ceramic": 0.06}, "contact_angle_degrees": 39, "metal_surface_energy_J_per_m2": 1.09, "ceramic_surface_energy_mean_of_both_faces_J_per_m2": 2.17, "first_layer_above_highest_ceramic_atom_angstrom": 1.94, "first_layer_to_nearest_ceramic_atom": {"Ag–Si": {"least_angstrom": 2.42, "mean_angstrom": 2.64, "film_atoms": 8, "film_atoms_near_the_least": 5, "near_means_within_angstrom": 0.35}, "Ag–Ti": {"least_angstrom": 2.9, "mean_angstrom": 3.0, "film_atoms": 8, "film_atoms_near_the_least": 8, "near_means_within_angstrom": 0.35}, "Mg–Si": {"least_angstrom": 2.6, "mean_angstrom": 2.77, "film_atoms": 8, "film_atoms_near_the_least": 7, "near_means_within_angstrom": 0.35}, "Mg–Ti": {"least_angstrom": 2.98, "mean_angstrom": 3.16, "film_atoms": 8, "film_atoms_near_the_least": 7, "near_means_within_angstrom": 0.35}}, "in_the_top_angstrom_of_a_cell_of_the_bare_face": "1 Si and 1 Ti", "area_angstrom2": 121.9, "film_principal_strains": [0.0261, -0.0289], "angle_as_laid_between_film_shortest_in_plane_bond_and_face_shortest_repeat_degrees": 33.8, "k_mesh": [5, 1, 1], "crystals": ["TiSi₂ is indexed in Fddd, with a = 4.771 Å, b = 8.210 Å, c = 8.514 Å, as DFT relaxed it. It started from the Crystallography Open Database's entry 1532210, which PET-MAD relaxed first.", "AgMg is indexed in Pm-3m, with a = 3.288 Å, as DFT relaxed it. It started from the Crystallography Open Database's entry 1509456, which PET-MAD relaxed first."], "structure_relaxed_by_PET_MAD": {"cell_angstrom": [[4.771, 0.0, 0.0], [0.0, 25.542, 0.0], [0.0, 0.0, 27.324]], "elements": ["Si", "Si", "Si", "Si", "Si", "Si", "Ti", "Ti", "Ti", "Ti", "Ti", "Ti", "Si", "Si", "Si", "Si", "Si", "Si", "Si", "Si", "Si", "Si", "Si", "Si", "Ti", "Ti", "Ti", "Ti", "Ti", "Ti", "Si", "Si", "Si", "Si", "Si", "Si", "Si", "Si", "Si", "Si", "Si", "Si", "Ti", "Ti", "Ti", "Ti", "Ti", "Ti", "Si", "Si", "Si", "Si", "Si", "Si", "Si", "Si", "Si", "Si", "Si", "Si", "Ti", "Ti", "Ti", "Ti", "Ti", "Ti", "Si", "Si", "Si", "Si", "Si", "Si", "Mg", "Mg", "Mg", "Mg", "Mg", "Mg", "Mg", "Mg", "Ag", "Ag", "Ag", "Ag", "Ag", "Ag", "Ag", "Ag", "Mg", "Mg", "Mg", "Mg", "Mg", "Mg", "Mg", "Mg", "Ag", "Ag", "Ag", "Ag", "Ag", "Ag", "Ag", "Ag", "Mg", "Mg", "Mg", "Mg", "Mg", "Mg", "Mg", "Mg", "Ag", "Ag", "Ag", "Ag", "Ag", "Ag", "Ag", "Ag", "Mg", "Mg", "Mg", "Mg", "Mg", "Mg", "Mg", "Mg", "Ag", "Ag", "Ag", "Ag", "Ag", "Ag", "Ag", "Ag"], "positions_angstrom": [[2.588, 25.32, 5.5], [0.202, 4.036, 5.5], [2.588, 8.292, 5.5], [0.202, 12.55, 5.5], [2.588, 16.806, 5.5], [0.202, 21.063, 5.5], [3.541, 2.076, 6.058], [1.155, 6.332, 6.058], [3.541, 10.589, 6.058], [1.155, 14.846, 6.058], [3.541, 19.103, 6.058], [1.155, 23.36, 6.058], [0.06, 0.004, 6.697], [2.445, 4.261, 6.697], [0.06, 8.518, 6.697], [2.445, 12.775, 6.697], [0.06, 17.032, 6.697], [2.445, 21.289, 6.697], [1.152, 2.168, 7.199], [3.538, 6.425, 7.199], [1.152, 10.682, 7.199], [3.538, 14.939, 7.199], [1.152, 19.196, 7.199], [3.538, 23.453, 7.199], [2.358, 0.022, 8.166], [4.743, 4.279, 8.166], [2.358, 8.536, 8.166], [4.743, 12.792, 8.166], [2.358, 17.049, 8.166], [4.743, 21.306, 8.166], [3.578, 2.128, 8.786], [1.193, 6.386, 8.786], [3.578, 10.642, 8.786], [1.193, 14.899, 8.786], [3.578, 19.156, 8.786], [1.193, 23.413, 8.786], [4.752, 0.006, 9.373], [2.379, 4.273, 9.364], [4.761, 8.51, 9.326], [2.363, 12.793, 9.341], [4.741, 17.015, 9.37], [2.366, 21.292, 9.373], [1.18, 2.154, 10.082], [3.573, 6.402, 10.099], [1.199, 10.648, 10.088], [3.548, 14.905, 10.123], [1.166, 19.156, 10.076], [3.556, 23.427, 10.115], [2.363, 0.018, 10.994], [4.795, 4.3, 10.989], [2.368, 8.473, 10.829], [4.757, 12.823, 10.932], [2.312, 17.009, 10.978], [4.748, 21.286, 10.994], [3.52, 2.183, 11.37], [1.22, 6.447, 11.374], [3.678, 10.751, 11.173], [1.213, 14.849, 11.51], [3.572, 19.122, 11.38], [1.151, 23.427, 11.472], [4.756, 25.628, 12.178], [2.455, 4.375, 12.159], [4.782, 8.653, 12.082], [2.283, 12.582, 12.11], [4.649, 16.903, 12.17], [2.366, 21.247, 12.176], [1.036, 2.38, 12.684], [3.899, 6.426, 12.73], [2.311, 9.808, 12.786], [3.605, 14.569, 12.773], [1.232, 18.984, 12.673], [3.509, 23.473, 12.767], [5.62, 4.193, 14.769], [5.897, 7.461, 14.558], [5.789, 10.919, 14.77], [5.976, 14.253, 14.495], [6.059, 17.375, 14.876], [5.892, 20.436, 14.928], [5.874, 23.504, 14.483], [5.836, 26.589, 14.974], [3.223, 5.648, 14.947], [3.563, 9.099, 14.89], [3.517, 12.612, 14.787], [3.679, 15.921, 14.883], [3.587, 18.978, 14.202], [3.494, 21.912, 14.837], [3.466, 25.09, 14.81], [3.408, 27.958, 14.217], [3.438, 4.278, 17.206], [3.45, 7.518, 17.161], [3.465, 10.836, 17.108], [3.494, 14.077, 17.156], [3.518, 17.28, 17.186], [3.493, 20.348, 17.116], [3.493, 23.536, 17.168], [3.47, 26.732, 17.098], [5.807, 5.919, 16.983], [5.863, 9.134, 16.961], [5.847, 12.539, 16.966], [5.909, 15.634, 17.029], [5.891, 18.816, 17.259], [5.854, 22.016, 17.106], [5.903, 25.049, 17.142], [5.829, 28.295, 17.228], [5.848, 4.401, 19.499], [5.848, 7.593, 19.499], [5.848, 10.786, 19.499], [5.848, 13.979, 19.499], [5.848, 17.172, 19.499], [5.848, 20.364, 19.499], [5.848, 23.557, 19.499], [5.848, 26.75, 19.499], [3.462, 5.997, 19.499], [3.462, 9.19, 19.499], [3.462, 12.382, 19.499], [3.462, 15.575, 19.499], [3.462, 18.768, 19.499], [3.462, 21.961, 19.499], [3.462, 25.153, 19.499], [3.462, 28.346, 19.499], [3.462, 4.401, 21.824], [3.462, 7.593, 21.824], [3.462, 10.786, 21.824], [3.462, 13.979, 21.824], [3.462, 17.172, 21.824], [3.462, 20.364, 21.824], [3.462, 23.557, 21.824], [3.462, 26.75, 21.824], [5.848, 5.997, 21.824], [5.848, 9.19, 21.824], [5.848, 12.382, 21.824], [5.848, 15.575, 21.824], [5.848, 18.768, 21.824], [5.848, 21.961, 21.824], [5.848, 25.153, 21.824], [5.848, 28.346, 21.824]]}, "structure_relaxed_by_DFT": {"cell_angstrom": [[4.771, 0.0, 0.0], [0.0, 25.542, 0.0], [0.0, 0.0, 27.324]], "elements": ["Si", "Si", "Si", "Si", "Si", "Si", "Ti", "Ti", "Ti", "Ti", "Ti", "Ti", "Si", "Si", "Si", "Si", "Si", "Si", "Si", "Si", "Si", "Si", "Si", "Si", "Ti", "Ti", "Ti", "Ti", "Ti", "Ti", "Si", "Si", "Si", "Si", "Si", "Si", "Si", "Si", "Si", "Si", "Si", "Si", "Ti", "Ti", "Ti", "Ti", "Ti", "Ti", "Si", "Si", "Si", "Si", "Si", "Si", "Si", "Si", "Si", "Si", "Si", "Si", "Ti", "Ti", "Ti", "Ti", "Ti", "Ti", "Si", "Si", "Si", "Si", "Si", "Si", "Mg", "Mg", "Mg", "Mg", "Mg", "Mg", "Mg", "Mg", "Ag", "Ag", "Ag", "Ag", "Ag", "Ag", "Ag", "Ag", "Mg", "Mg", "Mg", "Mg", "Mg", "Mg", "Mg", "Mg", "Ag", "Ag", "Ag", "Ag", "Ag", "Ag", "Ag", "Ag", "Mg", "Mg", "Mg", "Mg", "Mg", "Mg", "Mg", "Mg", "Ag", "Ag", "Ag", "Ag", "Ag", "Ag", "Ag", "Ag", "Mg", "Mg", "Mg", "Mg", "Mg", "Mg", "Mg", "Mg", "Ag", "Ag", "Ag", "Ag", "Ag", "Ag", "Ag", "Ag"], "positions_angstrom": [[2.588, 25.32, 5.5], [0.202, 4.036, 5.5], [2.588, 8.292, 5.5], [0.202, 12.55, 5.5], [2.588, 16.806, 5.5], [0.202, 21.063, 5.5], [3.541, 2.076, 6.058], [1.155, 6.332, 6.058], [3.541, 10.589, 6.058], [1.155, 14.846, 6.058], [3.541, 19.103, 6.058], [1.155, 23.36, 6.058], [0.06, 0.004, 6.697], [2.445, 4.261, 6.697], [0.06, 8.518, 6.697], [2.445, 12.775, 6.697], [0.06, 17.032, 6.697], [2.445, 21.289, 6.697], [1.152, 2.168, 7.199], [3.538, 6.425, 7.199], [1.152, 10.682, 7.199], [3.538, 14.939, 7.199], [1.152, 19.196, 7.199], [3.538, 23.453, 7.199], [2.358, 0.022, 8.166], [4.743, 4.279, 8.166], [2.358, 8.536, 8.166], [4.743, 12.792, 8.166], [2.358, 17.049, 8.166], [4.743, 21.306, 8.166], [3.578, 2.128, 8.786], [1.193, 6.386, 8.786], [3.578, 10.642, 8.786], [1.193, 14.899, 8.786], [3.578, 19.156, 8.786], [1.193, 23.413, 8.786], [4.756, 0.005, 9.396], [2.381, 4.281, 9.383], [4.767, 8.515, 9.34], [2.37, 12.788, 9.346], [4.751, 17.012, 9.391], [2.37, 21.292, 9.397], [1.184, 2.147, 10.08], [3.579, 6.404, 10.109], [1.203, 10.659, 10.098], [3.545, 14.905, 10.11], [1.169, 19.154, 10.078], [3.562, 23.422, 10.111], [2.372, 0.011, 10.938], [4.816, 4.295, 10.952], [2.336, 8.461, 10.823], [4.781, 12.84, 10.896], [2.314, 17.015, 10.931], [4.758, 21.288, 10.943], [3.52, 2.176, 11.416], [1.173, 6.454, 11.514], [3.691, 10.765, 11.169], [1.227, 14.862, 11.558], [3.574, 19.124, 11.423], [1.157, 23.425, 11.506], [4.772, 25.625, 12.169], [2.466, 4.376, 12.148], [4.754, 8.683, 12.102], [2.315, 12.613, 12.106], [4.661, 16.926, 12.169], [2.372, 21.254, 12.171], [1.035, 2.389, 12.694], [3.696, 6.541, 12.716], [2.263, 9.896, 12.744], [3.638, 14.59, 12.749], [1.231, 19.005, 12.69], [3.51, 23.483, 12.756], [5.646, 4.19, 14.767], [5.85, 7.411, 14.568], [5.745, 10.892, 14.777], [5.959, 14.22, 14.509], [6.05, 17.358, 14.858], [5.902, 20.44, 14.917], [5.872, 23.506, 14.493], [5.821, 26.59, 14.958], [3.251, 5.64, 14.916], [3.527, 9.033, 14.818], [3.498, 12.599, 14.755], [3.668, 15.917, 14.849], [3.584, 18.954, 14.208], [3.515, 21.905, 14.787], [3.438, 25.113, 14.756], [3.411, 28.012, 14.235], [3.441, 4.271, 17.158], [3.449, 7.504, 17.126], [3.444, 10.801, 17.059], [3.476, 14.061, 17.116], [3.504, 17.261, 17.141], [3.488, 20.344, 17.058], [3.482, 23.532, 17.112], [3.463, 26.721, 17.049], [5.82, 5.925, 16.984], [5.851, 9.115, 16.967], [5.827, 12.501, 16.985], [5.883, 15.598, 17.011], [5.882, 18.802, 17.224], [5.847, 22.023, 17.086], [5.889, 25.037, 17.119], [5.831, 28.29, 17.199], [5.85, 4.389, 19.443], [5.85, 7.582, 19.443], [5.85, 10.775, 19.443], [5.85, 13.968, 19.443], [5.85, 17.16, 19.443], [5.85, 20.353, 19.443], [5.85, 23.546, 19.443], [5.85, 26.738, 19.443], [3.465, 5.986, 19.443], [3.465, 9.178, 19.443], [3.465, 12.371, 19.443], [3.465, 15.564, 19.443], [3.465, 18.756, 19.443], [3.465, 21.949, 19.443], [3.465, 25.142, 19.443], [3.465, 28.335, 19.443], [3.465, 4.389, 21.767], [3.465, 7.582, 21.767], [3.465, 10.775, 21.767], [3.465, 13.968, 21.767], [3.465, 17.16, 21.767], [3.465, 20.353, 21.767], [3.465, 23.546, 21.767], [3.465, 26.738, 21.767], [5.85, 5.986, 21.767], [5.85, 9.178, 21.767], [5.85, 12.371, 21.767], [5.85, 15.564, 21.767], [5.85, 18.756, 21.767], [5.85, 21.949, 21.767], [5.85, 25.142, 21.767], [5.85, 28.335, 21.767]]}, "run_times": ["search of a film's placings with PET-MAD (136 atoms): 132 s on 16 vCPUs (AMD EPYC).", "r²SCAN+rVV10 relaxation of a slab, 5 runs (64 to 136 atoms): 60 to 1,645 s each on 16 vCPUs (Intel Xeon)."]}